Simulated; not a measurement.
{"formula": "RaY2F8", "space_group": "C2/m", "property": "spin–orbit splittings at the band edges", "method": {"name": "r²SCAN with spin–orbit coupling", "program": "dft", "known_error": "In our tests on 11 semiconductors with no atom heavier than tellurium, r²SCAN's split-off energies were typically 5% under the measured ones (in Carrier and Wei, arXiv:cond-mat/0403409), while its gaps are usually too narrow, and its spin splittings have had only one test against measurement (Sakano et al., arXiv:1205.3005)."}, "notes": ["The bands, and so the gap, were made self-consistent with spin–orbit coupling, with no atom moved.", "The crystal has an inversion, which with time reversal keeps every level twofold, so no band's spins are split.", "Coordinates of k are in the reciprocal axes of the conventional cell.", "The remaining notes are on the crystal's structure and ground state.", "Nearly all the compounds of Ra from which the hull is built are copies of like elements' compounds, so a missing competing phase is likelier than usual.", "The gap of a halide in r²SCAN is typically 25 to 35% too narrow, by our tests."], "values": {"r²SCAN_gap_without_the_coupling_eV": 7.91, "r²SCAN_gap_with_the_coupling_eV": 7.91, "valence_top_at": "zone-boundary point k = (0, 1, 0.5)", "conduction_bottom_at": "Γ", "valence_spin_splitting_meV": 0, "valence_spin_splitting_coefficient_α_eV_Å": 0, "conduction_spin_splitting_meV": 0, "conduction_spin_splitting_coefficient_α_eV_Å": 0}, "structure": {"cell": {"a": 7.016, "b": 10.639, "c": 4.308, "beta": 98.88}, "sites": [["Ra", "2a", 0, 0, 0], ["Y", "4h", 0, 0.3248, 0.5], ["F", "4g", 0, 0.2641, 0], ["F", "4i", 0.3967, 0, 0.2294], ["F", "8j", 0.1869, 0.1422, 0.5582]], "relaxed_in": "r²SCAN", "starting_structure": "a guess, made by putting other elements into another crystal's structure, with its cell estimated from like compounds, by learned potentials and a fit to DFT's volumes"}, "ground_state": {"method": "r²SCAN", "program": "dft", "energy_above_hull_meV_per_atom": 0, "magnetic_order": "none"}, "notes_on_the_results": {"notes": ["Without the coupling, neither edge is a threefold level that lies clear of the other bands, so no split-off energy is given."]}, "run_times": {"this_property": ["r²SCAN+SOC single point with band energies (11 atoms, 72 k-points, with a search for the band edges over many further k-points): 2.4 min on 16 vCPUs (Intel Xeon)."]}}